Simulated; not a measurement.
{"formula": "Ca3AsCl3", "space_group": "Pm-3m", "property": "point defect", "of": {"defect": "interstitial Cl"}, "method": {"name": "HSE06 supercell at one k-point, with the atoms held where r²SCAN+rVV10 left them after a search in PBEsol, and corrected for its size", "program": "VASP 6.6.1, with our DFT code for the band gap and the permittivities, and pydefect 0.10.1 for the correction", "known_error": "This sort of defect wasn't checked systematically, but donors' levels deeper than 0.1 eV were 0.3 eV from measured ones on average, and anion vacancies' 0.5 eV; it binds localised holes less deeply than our study in r²SCAN, by up to 2 eV in the widest gaps."}, "notes": ["Only a few of its possible places were calculated, so a lower one may have been missed. Only the nearest neighbours are listed, so longer bonds may be left out.", "The remaining notes are on the crystal's structure and ground state.", "The gap in r²SCAN+rVV10 is typically 20 to 30% too narrow, by our tests."], "caution": "Some of these results are doubtful; see the notes after them.", "values": {"host_band_gap_eV": 2.73, "stable_charges": [0, -1], "further_charges_may_be_stable": true, "transition_levels": [{"charges": "0/-1", "above_valence_band_eV": null, "below_conduction_band_eV": null}]}, "structure": {"cell": {"a": 5.716}, "sites": [["Ca", "3c", 0, 0.5, 0.5], ["As", "1b", 0.5, 0.5, 0.5], ["Cl", "3d", 0.5, 0, 0]], "relaxed_in": "r²SCAN+rVV10", "starting_structure": "a calculated one from the Materials Project"}, "ground_state": {"method": "r²SCAN+rVV10", "program": "our DFT code", "energy_above_hull_meV_per_atom": 0, "magnetic_order": "none"}, "notes_on_the_results": {"notes": ["Charges from +1 to −1 were calculated, in a supercell of 56 atoms whose images lie 11.4 Å apart. There, at one k-point, VASP relaxed nine defect structures with PBEsol, and then, with r²SCAN+rVV10, the best at each charge that the defect held. A relaxation stops, often at its first step in the second functional, once it is predicted to gain under 4 meV more in the first or 8 meV in the second, and that gain is counted. One that runs out of steps may have up to 50 meV left. The size correction (after Kumagai and Oba) uses a static permittivity of 9.4.", "VASP then ran HSE06 on two of the defect's structures and on the perfect cell, with the atoms held. Those are the states that were stable in r²SCAN or might become so, and the hybrid hasn't tested any other charge. The valence-band top is the perfect cell's highest level, moved by r²SCAN's step from its k-point to the true top, and the gap of 2.7 eV is HSE06's by our DFT code.", "As the Fermi level rises through the gap, the defect's charge goes from 0 to −1. (0/−1) isn't settled: at a charge of 0, the study in r²SCAN traps its hole, and the hybrid binds it less than that study does, and by under 0.6 eV if at all, on a structure from that study. It isn't known whether the defect can turn positive.", "Counting from the valence-band top, the study from r²SCAN+rVV10's energies, in the same gap, has (0/−1) at 0.40 eV.", "At a charge of −1, it has 3 Ca at 2.84 Å and 3 Cl at 3.20 Å, and 3 Cl atoms have moved 0.9 Å away from it.", "The study in r²SCAN traps a hole 0.40 eV from the valence-band top, at a charge of 0. Methods can differ by half an eV or more on such a carrier, even on one structure.", "These further numbers aren't settled. A state at a charge of 0 isn't counted, since a carrier is bound less than in the study in r²SCAN. If it is counted, then by HSE06's own states, at 0 and −1, (0/−1) lies 0.02 eV inside the valence band.", "No starting structure put a second hole into the first one's distortion, so a state with two may lie lower than any here, which would deepen its level or add one.", "HSE06 often makes so wide a gap too narrow, by a few tenths of an eV or, in the widest, by over 2 eV, so levels may lie further from one edge or both than is given, and one just inside the true gap may be missed."]}, "run_times": {"this_property": ["Our DFT code, r²SCAN single point, 2 runs (7 atoms): 3 s (54 k-points) and 5 s (256 k-points) on 4 vCPUs (Intel Xeon).", "Our DFT code, r²SCAN single point with band energies, 3 runs (7 atoms): from 3 s (54 k-points, bands at 3 k-points) to 6 s (54 k-points, bands at 36 k-points) on 4 vCPUs (Intel Xeon), summing to 13 s.", "Our DFT code, HSE06 single point (7 atoms, 54 k-points): 40 s on 16 vCPUs (Intel Xeon).", "Our DFT code, r²SCAN DFPT Γ-point phonons, permittivity and Born charges with their ground state (7 atoms, 5×5×5 k-mesh, 6×6×6 k-mesh for the field's response in a reduced basis): 52 s on 16 vCPUs (Intel Xeon).", "pydefect, finite-size charge corrections, 16 runs: 2 to 3 s each on 4 vCPUs (AMD EPYC), summing to 37 s.", "Its runs, timed or not, include those on the perfect crystal, and the semilocal search for the defect's structures."]}}